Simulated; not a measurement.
{"formula": "Zn3B7O13Cl", "space_group": "F-43c", "property": "relaxed structure and formation energy", "method": {"name": "r²SCAN", "program": "dft", "known_error": "On oxides and halides in our tests, it missed measured formation enthalpies by 0.07 eV per atom and volumes by 1% on average. Its competing phases and elements may have used any of our builds. Put on one zero, their energies agreed within 0.13 meV per atom in nine of ten, but about one magnetic run in fifty ended in another state."}, "notes": ["A learned potential took the relaxation's first steps, and DFT finished it. No distortion of lower symmetry was looked for, except any that an order of spins or orbitals brings, so the crystal may be unstable against one.", "The hull is built from a list of measured and predicted phases of these elements, in the same method. Most of those were relaxed by a learned potential and then loosely by DFT, which in a few left the potential's cell as it was.", "A label such as B1 counts that element's sites, in the structure's order.", "The gap in r²SCAN is typically 20 to 30% too narrow, by our tests."], "structure": {"cell": {"a": 12.034}, "sites": [["Zn", "24c", 0, 0.25, 0.25], ["B", "24d", 0.25, 0, 0], ["B", "32e", 0.0806, 0.0806, 0.0806], ["O", "8a", 0, 0, 0], ["O", "96h", 0.0193, 0.0979, 0.1805], ["Cl", "8b", 0.25, 0.25, 0.25]], "relaxed_in": "r²SCAN", "before_relaxation": {"source": "a calculated one from the Materials Cloud three-dimensional crystals database, as copied in the data set Massive Atomic Diversity", "space_group": "F-43c", "cell": {"a": 12.033}, "sites": [["Zn", "24c", 0, 0.25, 0.25], ["B", "24d", 0.25, 0, 0], ["B", "32e", 0.0804, 0.0804, 0.0804], ["O", "8a", 0, 0, 0], ["O", "96h", 0.0189, 0.098, 0.1804], ["Cl", "8b", 0.25, 0.25, 0.25]]}}, "values": {"formation_energy_eV_per_atom": -2.343, "energy_above_hull_meV_per_atom": 16, "cohesive_energy_eV_per_atom": 5.93, "band_gap_eV": 5.66, "gap_is_direct": true, "least_direct_gap_eV": 5.66, "density_g_per_cm3": 3.93, "volume_Å3_per_atom": 9.08, "magnetic_order": "none", "dimensions_of_bonding": 3, "is_polar": false, "nearest_neighbours_Å": {"B–O": 1.43, "Zn–O": 2.03, "Zn–Cl": 3.01}, "neighbours": {"Zn": "4 O at 2.03 Å and 2 Cl at 3.01 Å [ZnO₄Cl₂ octahedron, uneven bonds, angles 83 to 97°]", "B1": "4 O at 1.46 Å", "B2": "4 O (3 at 1.43 and 1 at 1.68 Å)", "O1": "4 B at 1.68 Å", "O2": "2 B at 1.43 and 1.46 Å (117° apart) and 1 Zn at 2.03 Å", "Cl": "6 Zn at 3.01 Å"}, "shortest_distances_of_other_pairs_Å": {"Zn–B": 3.01}, "lowest_mixture_of_other_formulas": [{"formula": "ZnB4O7", "space_group": "Pbca", "share_of_atoms": 0.65, "formation_energy_eV_per_atom": -2.442, "structure_is_from": "the Materials Project"}, {"formula": "Zn4B6O13", "space_group": "I-43m", "share_of_atoms": 0.287, "formation_energy_eV_per_atom": -2.308, "structure_is_from": "the Materials Project"}, {"formula": "ZnCl2", "space_group": "I-42d", "share_of_atoms": 0.062, "formation_energy_eV_per_atom": -1.381, "structure_is_from": "the Materials Project"}], "energy_above_that_mixture_meV_per_atom": -6}, "notes_on_the_results": {"notes": ["Through its 4 O and 2 Cl, Zn shares corners with 10 Zn (Zn–Cl–Zn 90 to 180°) and 8 B. Through its 4 O, B1 shares corners with 4 Zn and 4 B (B–O–B 117°). Through its 4 O, B2 shares corners with 3 Zn and 6 B (B–O–B 109 to 117°).", "The formation energy is relative to hcp Zn, α-rhombohedral B, O₂ molecules and Cl₂ molecules.", "The crystal lies 16 meV per atom above another structure of this formula, one from the Materials Project in space group R3c. That structure has a formation energy of −2.359 eV per atom and 9.2 Å³ per atom, and is listed with 48 atoms in its primitive cell. On its own mesh of k-points, that structure's gap is 5.5 eV in r²SCAN. The Materials Project or the COD lists a sample in that space group.", "No moments survive from a start with parallel spins.", "The band gap is direct, at Γ."]}, "run_times": {"relaxation_and_ground_state": ["The learned potential PET-MAD, first guess at the structure, which DFT may not use (48 atoms): 12 s on 4 vCPUs (AMD EPYC).", "r²SCAN single point (48 atoms, 3×3×3 k-mesh, spin-polarised): 27 s on 4 vCPUs (AMD EPYC).", "r²SCAN relaxation, 2 runs (48 atoms): 9 s (5×5×5 k-mesh, 2 steps) and 10 s (3×3×3 k-mesh, 5 steps) on 16 vCPUs (AMD EPYC).", "r²SCAN single point with band energies (48 atoms, 3×3×3 k-mesh, bands at 22 k-points): 17 s on 16 vCPUs (AMD EPYC).", "r²SCAN single point with band energies (48 atoms, 3×3×3 k-mesh, bands at 2 k-points): 17 s on 4 vCPUs (AMD EPYC).", "Together these used 13 vCPU-minutes."]}}